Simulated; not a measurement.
{"formula": "Mg14NiCoO16", "space_group": "Pmmm", "property": "lattice thermal conductivity", "of": {"temperature_K": 600}, "method": {"name": "the phonons' Boltzmann equation with three-phonon, four-phonon and isotope scattering but none by spins, and wave-like tunnelling between branches, on forces from r²SCAN+U", "program": "The DFT code, phono3py 4.13 and FourPhonon 1.3, with our own scripts for the force constants", "known_error": "In our test of r²SCAN near 300 K on 44 crystals that are bonded in three dimensions, it lay typically 13% above single crystals' measured values and 50% above polycrystals', and one in ten was off by a factor of 2. None of those was a metal or a magnet, or held hydrogen."}, "notes": ["The conductivity is a mean over directions, for the perfect lattice as it is at 0 K, whether or not that survives to this temperature.", "The force constants were fitted to the forces in 22 randomly displaced supercells, with Born charges found by perturbation theory with PBEsol+U, on the crystal as relaxed in that, with a U of 3.32 eV on Co and 6.2 eV on Ni.", "The strongest bonds set the cubic forces' share, which says little of a loosely held atom.", "The carriers' medians are weighted by the heat that each mode carries, and that of the free path needn't be the product of the other two. These medians follow whichever modes still carry the heat, so more scattering can raise them.", "Branches are counted from the lowest at each wavevector.", "The phonons' mesh has 225 wavevectors, and a listed mode's share of the heat is that of all its equivalent wavevectors together. The modes nearest Γ also stand for the longer waves that the mesh misses, so their shares, and those of the lowest frequencies, depend on the mesh.", "Tunnelling between branches is in the conductivity, and is left out of the shares of the heat and of the medians.", "This cell is nearly made up of copies of a smaller one, whose branches it folds together, so tunnelling's share isn't settled. In our test, on structures that a learned potential relaxed and with its forces, practically pure MgO, Si and AlN in cells of 16 to 64 atoms got 11 to 25% less conductivity than in their own cells, and up to 22% of it counted as tunnelling, against under 1%.", "The crystal is taken as perfectly ordered, and any mixing of its elements on one kind of site, as in a solid solution, would usually lower the conductivity, and greatly if their masses differ widely.", "An element's sites are numbered in the order in which the structure lists them.", "The heat capacity and the diffusivity too are the vibrations' alone.", "Wavevectors q are in the reciprocal axes of the conventional cell.", "The remaining notes are on the crystal's structure and ground state.", "In our tests on oxides, the gap in r²SCAN with a U missed measured ones by 0.5 eV on average, and was about as often too wide as too narrow.", "r²SCAN+U can choose the wrong magnetic order, or give one to a crystal that really has none."], "values": {"conductivity_W_per_m_K": 16, "conductivity_by_axis_W_per_m_K": {"a": 16, "b": 17, "c": 14}, "isotopically_pure_conductivity_W_per_m_K": 16, "conductivity_in_100_nm_grains_W_per_m_K": 8.9, "conductivity_by_axis_within_one_100_nm_grain_W_per_m_K": {"a": 9.3, "b": 9.3, "c": 8.2}, "frequency_below_which_heat_is_carried_in_100_nm_grains_cm-1": {"50%": 164, "90%": 430}, "percent_of_heat_by_the_lowest_three_branches_in_100_nm_grains": 47, "lattice_thermal_diffusivity_mm2_per_s": 3.8, "isochoric_heat_capacity_MJ_per_m3_K": 4.12, "heat_carriers": {"median_free_path_nm": 86, "median_speed_km_per_s": 5.7, "median_lifetime_ps": 16, "percent_of_heat_capacity_that_carries_half_the_heat": 0.26}, "frequency_below_which_heat_is_carried_cm-1": {"50%": 99, "90%": 346}, "percent_of_heat_by_frequency_cm-1": {"0 to 50": 20, "50 to 100": 30, "100 to 150": 21, "150 to 200": 8, "200 to 250": 3, "250 to 300": 4, "300 to 350": 5, "350 to 400": 3, "400 to 450": 2, "over 450": 4}, "percent_of_heat_by_branch": {"1": 20, "2": 41, "3": 9, "4": 4, "5": 2, "6": 1, "7 to 96": 23}, "modes_that_carry_the_most_heat": [{"branch": 2, "at": "q = (0, 1/5, 0)", "equivalent_wavevectors": 2, "frequency_cm-1": 48, "speed_km_per_s": 6.0, "lifetime_ps": 110, "percent_of_heat": 6.3}, {"branch": 1, "at": "q = (1/9, 0, 0)", "equivalent_wavevectors": 2, "frequency_cm-1": 53, "speed_km_per_s": 5.8, "lifetime_ps": 81, "percent_of_heat": 5.0}, {"branch": 1, "at": "q = (0, 1/5, 0)", "equivalent_wavevectors": 2, "frequency_cm-1": 48, "speed_km_per_s": 5.9, "lifetime_ps": 85, "percent_of_heat": 4.7}, {"branch": 2, "at": "q = (1/9, 0, 0)", "equivalent_wavevectors": 2, "frequency_cm-1": 53, "speed_km_per_s": 5.9, "lifetime_ps": 74, "percent_of_heat": 4.6}, {"branch": 2, "at": "q = (0, 1/5, 1/5)", "equivalent_wavevectors": 4, "frequency_cm-1": 68, "speed_km_per_s": 6.0, "lifetime_ps": 48, "percent_of_heat": 4.6}, {"branch": 1, "at": "q = (0, 0, 1/5)", "equivalent_wavevectors": 2, "frequency_cm-1": 47, "speed_km_per_s": 5.8, "lifetime_ps": 84, "percent_of_heat": 4.5}, {"branch": 2, "at": "q = (0, 0, 1/5)", "equivalent_wavevectors": 2, "frequency_cm-1": 47, "speed_km_per_s": 5.9, "lifetime_ps": 81, "percent_of_heat": 4.3}, {"branch": 2, "at": "q = (1/9, 1/5, 0)", "equivalent_wavevectors": 4, "frequency_cm-1": 72, "speed_km_per_s": 6.0, "lifetime_ps": 40, "percent_of_heat": 4.0}], "heat_capacity_weighted_anharmonic_linewidth_percent_of_frequency": 2.1, "cubic_forces_at_classical_thermal_displacements_percent_of_harmonic": 19, "four_phonon_percent_of_heat_carrying_phonons_scattering": 9, "tunnelling_percent_of_conductivity": null}, "structure": {"cell": {"a": 4.206, "b": 8.414, "c": 8.41}, "sites": [["Mg", "1a", 0, 0, 0], ["Mg", "1e", 0, 0.5, 0], ["Mg", "2o", 0.5, 0.2499, 0], ["Mg", "2p", 0.5, 0.249, 0.5], ["Mg", "2s", 0.5, 0, 0.2513], ["Mg", "2t", 0.5, 0.5, 0.2504], ["Mg", "4u", 0, 0.2495, 0.2509], ["Ni", "1c", 0, 0, 0.5], ["Co", "1g", 0, 0.5, 0.5], ["O", "1b", 0.5, 0, 0], ["O", "1d", 0.5, 0, 0.5], ["O", "1f", 0.5, 0.5, 0], ["O", "1h", 0.5, 0.5, 0.5], ["O", "2m", 0, 0.2496, 0], ["O", "2n", 0, 0.2481, 0.5], ["O", "2q", 0, 0, 0.249], ["O", "2r", 0, 0.5, 0.2474], ["O", "4v", 0.5, 0.25, 0.2508]], "relaxed_in": "r²SCAN+U (U = 2.4 eV on Ni and 2.3 eV on Co)", "starting_structure": "a calculated one from the Materials Project"}, "ground_state": {"method": "r²SCAN+U", "program": "dft", "energy_above_hull_meV_per_atom": 0, "magnetic_order": "antiferromagnetic"}, "notes_on_the_results": {"notes": ["The forces are those of the antiferromagnetic state that was calculated, at 0 K. Its spins or orbitals then have less symmetry than the crystal, so the fit averages the force constants over their domains, and misses the harmonic forces by 1.2%. Heat that the spins carry is left out, and so is their scattering of phonons. That scattering would lower the lattice's part, above all where the spins are disordered. In our test at 300 K, MnF₂, MnO and MnTe, and NiO and Fe₂O₃ with a U, came out at 0.7 to 1.4 times their measured conductivities, but Cr₂O₃ at 3.4 times.", "The conductivity would be 12% higher without four-phonon scattering, and unchanged in the relaxation-time approximation.", "Our own correction for the longest sound waves, which phono3py's mesh samples poorly, gives 18% of the conductivity.", "The grains' walls are taken to scatter every phonon. The conductivity in grains includes 1.7 W/(m K) of tunnelling, which was calculated again with the walls' scattering added to the modes' widths. The values by axis within one grain include tunnelling.", "Tunnelling isn't calculated again for the mean values without four-phonon scattering and with one isotope of each element, but is held at 1.7 W/(m K).", "By the fitted force constants, the lowest optical mode at Γ is 178 cm⁻¹, moving the atoms mostly along a, with 48% of its kinetic energy on Co, 22% on Ni, 16% on Mg and 15% on O; and the lowest mode of the waves that double the cell, at q = (0, 0, 1/2), is 110 cm⁻¹, moving the atoms mostly along a, with 32% of its kinetic energy on Mg (12% on Mg4), 28% on O, 22% on Co and 19% on Ni. A mode can be low because its atoms are heavy, so these shares needn't show which atom is held most loosely.", "A separate calculation of its harmonic spectrum, by frozen waves, found no imaginary mode at its own wavevectors."]}, "run_times": {"this_property": ["Drawing of randomly displaced supercells: 7 s on 4 vCPUs (AMD EPYC).", "r²SCAN+U single point, 26 runs (spin-polarised): from 79 s (192 atoms, 2 k-points) to 18 min (320 atoms, 2 k-points) on 16 vCPUs (AMD EPYC), summing to 1.7 h.", "PBEsol+U single point, 2 runs (64 atoms, 16 k-points, spin-polarised): 18 to 37 s each on 16 vCPUs (AMD EPYC).", "PBEsol+U search for the lowest filling of the orbitals (64 atoms, 4 k-points, spin-polarised, light settings): 4.0 min on 16 vCPUs (AMD EPYC).", "PBEsol+U relaxation, 2 runs (64 atoms, spin-polarised): 37 s (16 k-points, 5 steps) and 75 s (90 k-points, 2 steps) on 16 vCPUs (AMD EPYC).", "PBEsol+U single point with band energies, 2 runs (64 atoms, 90 k-points, spin-polarised): 2.2 min (bands at 46 k-points) and 2.8 min (bands at 79 k-points) on 16 vCPUs (AMD EPYC).", "PBEsol+U DFPT permittivity and Born charges with their ground state (64 atoms, 36 k-points, further k-points of its own for the field's response, spin-polarised): 23 min on 16 vCPUs (AMD EPYC).", "phono3py and FourPhonon, phonon Boltzmann transport with three-phonon scattering and randomly sampled four-phonon processes, after a fit of force constants to given forces (32 atoms, 225 three-phonon q-points): 5.7 min on 16 vCPUs (AMD EPYC).", "Together these used 37 vCPU-hours."]}}